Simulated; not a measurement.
{"formula": "MgSnP2", "space_group": "I-42d", "property": "point defect", "of": {"defect": "Co on Sn's site"}, "method": {"name": "HSE06 supercell at one k-point, with the atoms held where r²SCAN left them after a search in PBEsol, and corrected for its size", "program": "VASP 6.6.1, with our DFT code for the band gap and the permittivities, and pydefect 0.10.1 for the correction", "known_error": "Twelve levels of V to Ni in five semiconductors, none an oxide or halide, lay 0.2 eV too near the valence band on average and up to 0.75."}, "notes": ["Charges from +3 to −3 were calculated, in a supercell of 48 atoms whose images lie 11.0 Å apart. There, at one mean-value k-point, away from Γ, VASP relaxed 31 defect structures with PBEsol, and then, with r²SCAN, the best at each charge that the defect held. A relaxation stops, often at its first step in the second functional, once it is predicted to gain under 4 meV more in the first or 8 meV in the second, and that gain is counted. One that runs out of steps may have up to 50 meV left. The size correction (after Kumagai and Oba) uses a static permittivity of 10.4 to 11.1 by axis.", "Where Co has a partly filled d or f shell, its levels are less sure, since its structures and spins come from semilocal functionals, and a hybrid too can misplace such a shell.", "Only the nearest neighbours are listed, so longer bonds may be left out.", "The remaining notes are on the crystal's structure and ground state.", "The gap in r²SCAN is typically 20 to 30% too narrow, by our tests."], "caution": "Some of these results are doubtful; see the notes after them.", "values": {"host_band_gap_eV": 2.09, "stable_charges": [1, 0, -1, -2], "transition_levels": [{"charges": "+1/0", "above_valence_band_eV": 0.1, "below_conduction_band_eV": 1.99}, {"charges": "0/-1", "above_valence_band_eV": 0.43, "below_conduction_band_eV": 1.66}, {"charges": "-1/-2", "above_valence_band_eV": 0.92, "below_conduction_band_eV": 1.17}]}, "structure": {"cell": {"a": 5.901, "c": 11.496}, "sites": [["Mg", "4a", 0, 0, 0], ["Sn", "4b", 0, 0, 0.5], ["P", "8d", 0.2537, 0.25, 0.125]], "relaxed_in": "r²SCAN", "starting_structure": "a calculated one from the Materials Project"}, "ground_state": {"method": "r²SCAN", "program": "our DFT code", "energy_above_hull_meV_per_atom": 0, "magnetic_order": "none"}, "notes_on_the_results": {"notes": ["VASP then ran HSE06 on five of the defect's structures and on the perfect cell, with the atoms held. Those are the states that were stable in r²SCAN or might become so, with any other spin that lay lowest in PBEsol but that neither of the two could hold, and the hybrid hasn't tested any other charge. The valence-band top is the perfect cell's highest level, moved by r²SCAN's step from its k-point to the true top, and the gap of 2.1 eV is HSE06's by our DFT code. These values leave out spin–orbit coupling, which hardly changes the ground state's gap.", "As the Fermi level rises through the gap, the defect's charge goes from +1 to 0, then −1, then −2. (+1/0) lies 0.10 eV above the valence-band top and 1.99 eV below the conduction-band bottom. (0/−1) lies 0.43 eV above the valence-band top and 1.66 eV below the conduction-band bottom. (−1/−2) lies 0.92 eV above the valence-band top and 1.17 eV below the conduction-band bottom.", "Counting from the valence-band top, the study from r²SCAN's energies, in the same gap, has (+1/0) at 0.50 eV; (0/−1) at 0.89 eV; (−1/−2) at 1.26 eV.", "At a charge of −1, with four unpaired electrons and 81% of the atoms' spin on one Co, it has 4 P at 2.30 Å, where Sn had 4 P at 2.52 Å. At a charge of −2, with three unpaired electrons and 93% of the atoms' spin on one Co, it has 4 P at 2.32 Å, where Sn had 4 P at 2.52 Å. At a charge of 0, with one unpaired electron and 77% of the atoms' spin on one Co, it has 4 P at 2.19 Å, where Sn had 4 P at 2.52 Å. At a charge of +1, it has 4 P at 2.15 to 2.17 Å, where Sn had 4 P at 2.52 Å.", "At a charge of 0, HSE06 leaves a force of 0.9 eV/Å, net of any in the perfect cell, on an atom, so that state might gain up to some tenths of an eV by relaxing.", "In r²SCAN another spin lay about as low at a charge of −1. The hybrid may not have been run with that spin, so such a charge may be more stable than it seems here.", "The level (+1/0) lies so near the valence-band top that the charge +1 may not be stable."]}, "run_times": {"this_property": ["Our DFT code, r²SCAN single point (8 atoms, 75 k-points): 9 s on 4 vCPUs (Intel Xeon Platinum 8488C).", "Our DFT code, HSE06 single point with band energies (8 atoms, 75 k-points, bands at 3 k-points): 26 s on 16 vCPUs (AMD EPYC).", "Our DFT code, r²SCAN single point with band energies (8 atoms, 5×5×5 k-mesh, bands at 4 k-points): 4 s on 4 vCPUs (AMD EPYC 9R45).", "Our DFT code, r²SCAN DFPT Γ-point phonons, permittivity and Born charges with their ground state (8 atoms, 75 k-points, 7×7×7 k-mesh for the density and further k-points of its own for the field's response): 73 s on 4 vCPUs (Intel Xeon 6975P-C).", "pydefect, finite-size charge corrections, 41 runs: 2 to 3 s each on 4 vCPUs, summing to 86 s.", "Its runs, timed or not, include those on the perfect crystal, and the semilocal search for the defect's structures."]}}